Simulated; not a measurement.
{"material": "amorphous Al₀.₅P₀.₅O₁.₄₅N₀.₃₆ on InGaAs₂", "family": "amorphous insulators on silicon, germanium and other cubic channels", "design": {"channel": "InGaAs2", "host": "P", "guest": "Al", "share": 0.5, "nitrogen": 0.2}, "what": "one cell of amorphous Al₀.₅P₀.₅O₁.₄₅N₀.₃₆", "formula": "Al21N16O60P21", "method": "Quenched from the melt with the learned potential PET-MAD, which also gave the vibrations, and relaxed with its cell in r²SCAN (our DFT code). The gap with vibrations is from one snapshot, so its difference from the gap at rest is noisy. A gap is at Γ. It passes over one filled level for every 20 anions, and up to as many empty ones that are spread over fewer than ten atoms. The optical permittivity is from r²SCAN in VASP.", "check_against_measurements": {"summary": "This method failed its check, against internal photoemission from one group on 12 channels and photoemission from seven groups on silicon. Between channels, a change in the insulator's conduction edge over the channel's valence edge was 0.68 eV off (root mean square), where 0.5 was allowed and predicting no change gives 0.70. A change of insulator was 0.69 eV off for electrons, against 0.64, and 0.87 for holes, against 0.92. Without silica, both were about twice as far off as predicting no change. Against internal photoemission, the conduction edges of insulators other than silica lay 0.5 eV too low on silicon, on average, and 0.5 eV too high on germanium. Barriers for holes were 0.7 eV too high on average, and Al₂O₃'s and HfO₂'s on silicon 0.9 to 2.3 eV too high. Nine of the alloy channels weren't compared, SiGe among them. The channel's gap, which the barrier for electrons subtracts, is unchecked, as are the density, the permittivity and the bonds.", "properties": {}}, "caveats": ["By our own rule, a cell is partly crystallised if its cations' strongest Bragg peak is over half a perfect crystal's. Glassy ones have 0.15 to 0.4 of it, and some lie between.", "The hybrid's gaps of these glasses can miss those of real films by about 2 eV either way. Silica's is 9.9 eV against a measured 8.9 (Afanas'ev and Stesmans, 2000)."], "quench_ps": 13.8, "partly_crystallised": false, "density_g_cm3": 2.218, "optical_permittivity_zz": 2.346, "gap_ev": {"r2scan": 4.13, "hse06": 5.065, "dielectric_dependent_pbe0": 7.444, "dielectric_dependent_pbe0_with_vibrations": 6.902}, "cations": {"Al": {"anions_around": 4.0, "median_bond_angstrom": 1.778}, "P": {"anions_around": 3.857, "median_bond_angstrom": 1.552}}, "largest_force_left_ev_angstrom": 0.04, "structure_from_learned_potential": {"lattice_angstrom": [[12.171, 0.0, 0.0], [0.0, 12.171, 0.0], [0.0, 0.0, 12.171]], "sites_fractional": [["N", 0.8819, 0.4188, 0.6908], ["O", 0.0316, 0.5511, 0.3437], ["N", 0.701, 0.0532, 0.9388], ["O", 0.1172, 0.8712, 0.1443], ["N", 0.7887, 0.3732, 0.4873], ["O", 0.5879, 0.3259, 0.4278], ["O", 0.4845, 0.0342, 0.9303], ["P", 0.1839, 0.9282, 0.6413], ["O", 0.1382, 0.356, 0.3015], ["O", 0.2469, 0.5562, 0.3947], ["O", 0.7772, 0.8051, 0.1692], ["N", 0.1239, 0.8193, 0.7052], ["O", 0.6268, 0.4769, 0.5643], ["N", 0.6044, 0.0908, 0.7533], ["P", 0.0504, 0.4307, 0.0395], ["O", 0.9857, 0.3768, 0.1375], ["P", 0.3572, 0.6659, 0.9657], ["Al", 0.2601, 0.1568, 0.7301], ["O", 0.0712, 0.612, 0.696], ["O", 0.2614, 0.9964, 0.9956], ["O", 0.1049, 0.9032, 0.904], ["P", 0.4915, 0.0001, 0.2683], ["P", 0.8673, 0.7187, 0.1603], ["Al", 0.9645, 0.6281, 0.936], ["P", 0.522, 0.6888, 0.8017], ["O", 0.7408, 0.8463, 0.8948], ["Al", 0.1283, 0.6381, 0.3945], ["O", 0.9132, 0.0754, 0.4476], ["O", 0.2896, 0.8849, 0.5932], ["Al", 0.387, 0.0692, 0.0359], ["Al", 0.6871, 0.3923, 0.0073], ["Al", 0.7374, 0.1014, 0.6758], ["O", 0.1555, 0.7465, 0.301], ["O", 0.9217, 0.8856, 0.5626], ["O", 0.0801, 0.7108, 0.8949], ["O", 0.1397, 0.3457, 0.0047], ["Al", 0.6993, 0.8748, 0.2694], ["O", 0.118, 0.9738, 0.5453], ["N", 0.4843, 0.6782, 0.93], ["O", 0.2752, 0.4798, 0.7148], ["P", 0.8186, 0.9148, 0.6289], ["N", 0.7426, 0.9999, 0.5544], ["Al", 0.5835, 0.1841, 0.4266], ["N", 0.5413, 0.4219, 0.9984], ["N", 0.6639, 0.5094, 0.356], ["Al", 0.7813, 0.7386, 0.798], ["O", 0.4883, 0.7825, 0.5133], ["O", 0.4558, 0.6895, 0.3401], ["N", 0.1992, 0.0212, 0.7298], ["P", 0.5039, 0.0898, 0.6632], ["Al", 0.0477, 0.4674, 0.2349], ["Al", 0.4652, 0.3092, 0.9528], ["Al", 0.248, 0.2753, 0.9515], ["O", 0.4218, 0.4805, 0.3084], ["N", 0.4443, 0.9056, 0.3432], ["O", 0.2929, 0.7691, 0.9975], ["O", 0.1175, 0.7131, 0.5177], ["P", 0.3246, 0.5973, 0.7367], ["O", 0.6272, 0.7942, 0.3625], ["O", 0.3619, 0.2138, 0.0247], ["Al", 0.8682, 0.4618, 0.8333], ["P", 0.8197, 0.3495, 0.6101], ["O", 0.0469, 0.9194, 0.3341], ["O", 0.8933, 0.9716, 0.9763], ["O", 0.2496, 0.2891, 0.6758], ["O", 0.4439, 0.3673, 0.6738], ["P", 0.35, 0.4915, 0.4072], ["Al", 0.0016, 0.9614, 0.4656], ["O", 0.5467, 0.1568, 0.5661], ["O", 0.4023, 0.1393, 0.7178], ["O", 0.763, 0.3911, 0.8915], ["O", 0.8536, 0.6183, 0.841], ["O", 0.4726, 0.7948, 0.7528], ["P", 0.2016, 0.3012, 0.3886], ["O", 0.6061, 0.9716, 0.2183], ["Al", 0.4247, 0.8435, 0.6234], ["O", 0.197, 0.1694, 0.8674], ["P", 0.7907, 0.0422, 0.4355], ["O", 0.573, 0.2153, 0.923], ["O", 0.416, 0.0251, 0.168], ["P", 0.0528, 0.8099, 0.8228], ["O", 0.4821, 0.9747, 0.6254], ["O", 0.644, 0.675, 0.7903], ["O", 0.7192, 0.1377, 0.401], ["P", 0.3344, 0.3642, 0.7348], ["O", 0.1779, 0.1951, 0.4376], ["P", 0.0746, 0.8276, 0.2542], ["O", 0.9146, 0.7114, 0.0453], ["N", 0.3473, 0.3406, 0.8598], ["Al", 0.5158, 0.5562, 0.0504], ["O", 0.364, 0.5842, 0.0586], ["P", 0.5016, 0.7974, 0.388], ["O", 0.7475, 0.4055, 0.1322], ["O", 0.7876, 0.2294, 0.6434], ["N", 0.4583, 0.5882, 0.7311], ["N", 0.598, 0.5976, 0.1625], ["O", 0.8386, 0.608, 0.2065], ["O", 0.9636, 0.7649, 0.2368], ["O", 0.5018, 0.1112, 0.3321], ["Al", 0.5003, 0.4892, 0.6201], ["Al", 0.7181, 0.5179, 0.2108], ["P", 0.6705, 0.4235, 0.4528], ["Al", 0.5386, 0.5782, 0.2951], ["O", 0.7934, 0.9488, 0.3508], ["Al", 0.1957, 0.8677, 0.0261], ["O", 0.8316, 0.9979, 0.729], ["N", 0.9857, 0.4805, 0.9389], ["P", 0.1427, 0.6913, 0.6401], ["O", 0.9332, 0.8187, 0.8026], ["O", 0.2903, 0.6189, 0.8618], ["O", 0.304, 0.3607, 0.43], ["P", 0.5887, 0.095, 0.8885], ["Al", 0.1801, 0.0274, 0.8767], ["O", 0.1077, 0.5239, 0.1106], ["N", 0.2754, 0.6777, 0.6518], ["P", 0.7836, 0.9575, 0.9301], ["O", 0.7643, 0.81, 0.6682], ["O", 0.4079, 0.5158, 0.5127]]}, "structure_after_r2scan": {"lattice_angstrom": [[12.236, 0.054, 0.05], [0.054, 12.358, 0.023], [0.05, 0.023, 11.888]], "sites_fractional": [["N", 0.8847, 0.4183, 0.6865], ["O", 0.0341, 0.5446, 0.3446], ["N", 0.6951, 0.0455, 0.9493], ["O", 0.1107, 0.8665, 0.1405], ["N", 0.7863, 0.3704, 0.485], ["O", 0.5889, 0.3256, 0.4233], ["O", 0.4806, 0.0348, 0.9328], ["P", 0.1894, 0.9261, 0.6401], ["O", 0.1511, 0.3589, 0.2892], ["O", 0.2481, 0.559, 0.3963], ["O", 0.7754, 0.8037, 0.1662], ["N", 0.1244, 0.8216, 0.7051], ["O", 0.6263, 0.4708, 0.5673], ["N", 0.606, 0.0936, 0.7578], ["P", 0.0489, 0.4337, 0.0326], ["O", 0.984, 0.3821, 0.1335], ["P", 0.354, 0.6639, 0.9702], ["Al", 0.263, 0.1552, 0.7266], ["O", 0.0578, 0.6228, 0.7044], ["O", 0.261, 0.9936, 0.9984], ["O", 0.1044, 0.9084, 0.9034], ["P", 0.4949, 0.0007, 0.2713], ["P", 0.8637, 0.7164, 0.1586], ["Al", 0.9645, 0.632, 0.9267], ["P", 0.5166, 0.6877, 0.8007], ["O", 0.7348, 0.8428, 0.8986], ["Al", 0.1258, 0.6342, 0.3943], ["O", 0.9179, 0.0732, 0.444], ["O", 0.2961, 0.8793, 0.5965], ["Al", 0.3825, 0.0686, 0.04], ["Al", 0.682, 0.3958, 0.0065], ["Al", 0.7392, 0.1043, 0.6786], ["O", 0.1505, 0.74, 0.2967], ["O", 0.9257, 0.891, 0.5698], ["O", 0.0807, 0.7186, 0.9005], ["O", 0.1339, 0.3462, 0.9952], ["Al", 0.7021, 0.8776, 0.2675], ["O", 0.1264, 0.9679, 0.5387], ["N", 0.4799, 0.6741, 0.9313], ["O", 0.2756, 0.4759, 0.7158], ["P", 0.8202, 0.9195, 0.6336], ["N", 0.7477, 0.0044, 0.5554], ["Al", 0.5909, 0.1856, 0.4235], ["N", 0.5362, 0.4203, 0.9994], ["N", 0.6617, 0.5097, 0.356], ["Al", 0.7733, 0.739, 0.7972], ["O", 0.4971, 0.7807, 0.5184], ["O", 0.462, 0.694, 0.34], ["N", 0.2031, 0.0211, 0.7269], ["P", 0.5092, 0.0916, 0.6637], ["Al", 0.0527, 0.4649, 0.232], ["Al", 0.4629, 0.3061, 0.9591], ["Al", 0.2456, 0.273, 0.9529], ["O", 0.4219, 0.4883, 0.3016], ["N", 0.4512, 0.9067, 0.3496], ["O", 0.2919, 0.7682, 0.9978], ["O", 0.1104, 0.7104, 0.5178], ["P", 0.3194, 0.5933, 0.7383], ["O", 0.6332, 0.7958, 0.3626], ["O", 0.3568, 0.2116, 0.0317], ["Al", 0.8649, 0.4684, 0.8289], ["P", 0.8196, 0.348, 0.6095], ["O", 0.0433, 0.912, 0.3339], ["O", 0.8845, 0.9595, 0.9907], ["O", 0.2538, 0.2872, 0.6736], ["O", 0.4443, 0.3674, 0.673], ["P", 0.3514, 0.4954, 0.4044], ["Al", 0.0049, 0.9602, 0.4669], ["O", 0.5557, 0.1578, 0.5663], ["O", 0.4047, 0.1387, 0.7147], ["O", 0.7553, 0.4049, 0.8865], ["O", 0.8505, 0.6225, 0.8343], ["O", 0.4675, 0.7942, 0.7555], ["P", 0.2118, 0.304, 0.3795], ["O", 0.6069, 0.9713, 0.2156], ["Al", 0.4332, 0.8509, 0.6239], ["O", 0.2004, 0.1668, 0.8674], ["P", 0.7958, 0.0438, 0.4323], ["O", 0.5713, 0.211, 0.9342], ["O", 0.4148, 0.0255, 0.1738], ["P", 0.0519, 0.8151, 0.8247], ["O", 0.4901, 0.978, 0.6244], ["O", 0.6382, 0.6756, 0.786], ["O", 0.7257, 0.1394, 0.3974], ["P", 0.3352, 0.3614, 0.7353], ["O", 0.1926, 0.1976, 0.426], ["P", 0.0694, 0.8217, 0.2525], ["O", 0.9106, 0.7078, 0.0414], ["N", 0.3473, 0.3366, 0.8627], ["Al", 0.5123, 0.554, 0.0503], ["O", 0.3615, 0.5857, 0.0673], ["P", 0.509, 0.798, 0.3902], ["O", 0.7454, 0.4044, 0.1321], ["O", 0.7914, 0.2299, 0.6471], ["N", 0.4532, 0.5895, 0.7294], ["N", 0.6002, 0.5976, 0.1569], ["O", 0.8349, 0.6088, 0.2085], ["O", 0.959, 0.761, 0.2367], ["O", 0.5071, 0.1098, 0.3351], ["Al", 0.4998, 0.4885, 0.6215], ["Al", 0.7178, 0.5182, 0.2082], ["P", 0.6688, 0.4216, 0.4518], ["Al", 0.5402, 0.5813, 0.2924], ["O", 0.7955, 0.9509, 0.3474], ["Al", 0.1947, 0.8663, 0.0243], ["O", 0.8292, 0.0, 0.7368], ["N", 0.9833, 0.4861, 0.9322], ["P", 0.135, 0.6924, 0.6433], ["O", 0.9331, 0.8229, 0.8053], ["O", 0.2874, 0.613, 0.8673], ["O", 0.3091, 0.3667, 0.4251], ["P", 0.587, 0.0932, 0.8962], ["Al", 0.1822, 0.0281, 0.8767], ["O", 0.1103, 0.522, 0.1041], ["N", 0.2643, 0.6701, 0.6542], ["P", 0.7771, 0.9504, 0.9398], ["O", 0.7633, 0.8161, 0.6691], ["O", 0.411, 0.5182, 0.5105]]}, "run_times": ["r²SCAN and HSE06 on the channel's crystal in our DFT code (8 atoms): 279 s on 16 vCPUs (AMD EPYC).", "melt, quench and vibrations of the glass with PET-MAD, 6 runs (118 atoms): 2,009 to 2,146 s each on 4 vCPUs (AMD EPYC).", "r²SCAN relaxation of the glass in our DFT code, 6 runs (118 atoms): 98 to 514 s each on 16 vCPUs (AMD EPYC, Intel Xeon).", "levels of the glass in our DFT code, once with HSE06 and twice with dielectric-dependent PBE0, 6 runs (118 atoms): 332 to 387 s each on 16 vCPUs (AMD EPYC, Intel Xeon).", "melt and quench of the insulator on the channel with PET-MAD, 10 runs (268 atoms): 627 to 3,423 s each on 16 vCPUs (AMD EPYC, Intel Xeon).", "r²SCAN relaxation of the stack in our DFT code, 10 runs (268 atoms): 294 to 1,040 s each on 16 vCPUs (AMD EPYC, Intel Xeon)."]}